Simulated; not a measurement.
{"material": "amorphous SiO₂/largely crystalline HfO₂ with an oxide layer of 75% V and 25% Be", "family": "dipole layers between amorphous silica and largely crystalline hafnia", "design": {"dopant": "Be", "codopant": "V", "share": 75}, "added_cations_1e14_per_cm2": {"Be": 1.81, "V": 5.44}, "method": "Learned potentials made this structure. NEP89 quenched the two films, and PET-MAD relaxed them, and then, with every mass set to 25 u, melted the middle of the stack at 5000 K, held it at 3200 K for 4.5 ps, cooled it to 1400 K in 9 ps and then to 100 K, and relaxed it. r²SCAN at 500 eV (PAW, Γ point, dipole correction) then relaxed it for up to 12 steps, towards 0.12 eV/Å. Atoms tagged 0 stayed where the potentials put them, and those tagged 2 moved as one body. The undoped stacks' and crystalline oxides' values were calculated beforehand in the DFT code, with the same PAW files. A threshold shift is the vacuum step of a blank, which is the same stack with a layer of HfO₂, less this stack's.", "check_against_measurements": "This method missed its check: for six elements, differences between mean shifts were 0.32 V off, where 0.25 was allowed and predicting no change gives 0.44. That supports a large change's direction, and not its size. The other quantities are unchecked. No measured shift was compared for Be. No measured shift was compared for V.", "limits": "There is no silicon channel, gate metal or fixed charge, and the layer was put at the interface by hand. The potentials have no explicit long-range electrostatics. PET-MAD's energies favour large dipoles more than r²SCAN's do, so it probably exaggerates differences between layers. The slab's free faces can set its gap. The melt's height is fixed by an assumed volume for each oxide, which the added thickness mostly repeats.", "note": "This is one small glass. Its step scatters from glass to glass by 0.6 to 1.2 V, depending on the layer, so only the mean of many is a prediction. A state's shares are as the DFT code divides it among the atoms, and another division would give other shares.", "zero_of_the_shifts": "The blank only adds HfO₂ to HfO₂, which should shift nothing, yet its vacuum step lies 0.26 ± 0.05 V from that of the stack with no layer, for an unknown cause. So the zero of these shifts is unsure by about that much, and those from the blank were mostly more negative than the measured ones.", "threshold_shift_of_all_cells_V": {"mean": 0.0, "standard_error": 0.072, "cells": 127, "mean_from_the_stack_with_no_layer": 0.265}, "r2SCAN": {"vacuum_step_hafnia_less_silica_eV": -1.485, "slab_gap_eV": 2.019, "highest_filled_state_shares": {"O": 0.93, "Si": 0.02, "Hf": 0.0, "V": 0.0, "Be": 0.04}, "lowest_empty_state_shares": {"O": 0.24, "Si": 0.0, "Hf": 0.03, "V": 0.73, "Be": 0.0}, "threshold_shift_V": -0.142, "largest_force_left_eV_per_angstrom": 0.097, "dopants": {"Be": {"effective_coordination_number": 2.81, "oxygen_bond_angstrom": 1.54, "share_of_its_oxygens_on_Si": 0.4, "share_of_its_oxygens_on_Hf": 0.2}, "V": {"effective_coordination_number": 4.09, "oxygen_bond_angstrom": 1.731, "share_of_its_oxygens_on_Si": 0.12, "share_of_its_oxygens_on_Hf": 0.67}}, "Si_O_Si_bridges": 45, "oxygens_on_one_Si": 6, "O_O_bonds": 0}, "structure_from_the_learned_potentials": {"cell_angstrom": [10.5, 10.5, 29.0], "elements": "O O O Si O Si Si Si O O O O O O Si O Si Si O O O O O O Si O Si O O Si Si Si O Si O O O Si Si O O O O O O O O Si O O O Si O Si O O O O O O Si O Si O Si O Si O Si O Si O O O O O O O Hf O O O O O O Hf Hf Hf O Hf O Hf O O Hf O O O O O O O O O O Hf O O Hf O O O O Hf O Hf Hf O O O O Hf O Hf O O Hf O O O Hf Hf O O Hf Hf Hf Hf O Hf Hf O O Hf O O O O V O O V V O O O O O O O O O V Be V V O Be O", "tags": "1010001111111110011110001100010101011111001110111010111000000010011100001121121121221222111112221212112112221122111122222121122111112122222122211111111111111111111111111", "positions_angstrom": [[5.378, 7.633, 11.227], [4.009, 0.845, 5.647], [0.238, 2.275, 12.745], [4.506, 9.771, 5.762], [3.148, 3.468, 6.114], [2.521, 4.906, 6.711], [3.586, 4.881, 9.634], [8.988, 2.979, 9.157], [4.833, 10.107, 12.102], [1.159, 4.481, 11.896], [9.122, 4.396, 11.979], [10.245, 9.277, 12.065], [2.863, 5.88, 10.679], [9.293, 7.069, 11.708], [3.321, 0.157, 11.734], [4.399, 2.02, 8.007], [7.486, 9.611, 5.953], [4.125, 2.03, 9.632], [2.756, 1.223, 12.827], [3.29, 0.762, 10.225], [7.403, 9.084, 11.921], [7.993, 0.663, 5.812], [10.472, 0.589, 6.197], [8.596, 8.468, 5.539], [5.889, 9.192, 11.272], [7.348, 6.033, 10.58], [9.773, 7.464, 6.095], [3.448, 8.718, 5.051], [9.188, 4.302, 8.224], [1.459, 1.729, 13.7], [3.411, 1.947, 6.71], [8.33, 5.786, 11.839], [0.634, 7.739, 5.206], [10.439, 3.469, 11.689], [2.069, 1.305, 7.368], [2.364, 9.379, 11.774], [1.439, 7.098, 12.471], [8.88, 8.623, 11.422], [2.168, 5.699, 12.128], [7.662, 3.116, 10.033], [2.666, 6.396, 6.003], [0.243, 10.16, 8.592], [8.894, 8.806, 9.806], [3.218, 3.347, 9.947], [3.919, 4.432, 16.157], [9.349, 5.873, 6.022], [5.908, 9.76, 9.743], [1.097, 8.429, 11.602], [0.886, 8.041, 10.026], [8.902, 1.745, 8.09], [5.442, 2.085, 10.531], [9.834, 4.478, 6.736], [5.144, 5.169, 9.9], [6.78, 2.587, 11.306], [10.256, 2.87, 10.192], [1.863, 9.152, 6.891], [10.144, 7.732, 7.672], [6.03, 9.548, 5.18], [9.42, 3.087, 5.931], [0.948, 4.583, 6.885], [9.185, 1.55, 6.49], [3.348, 5.159, 8.068], [5.894, 6.568, 10.091], [7.209, 9.273, 7.516], [2.166, 7.961, 5.777], [5.476, 6.886, 14.362], [10.294, 8.659, 8.992], [6.431, 3.722, 12.423], [1.078, 0.036, 7.252], [4.611, 9.432, 7.36], [5.838, 8.989, 8.314], [5.655, 7.423, 8.703], [5.632, 4.337, 20.269], [6.35, 1.916, 14.394], [1.5, 4.358, 23.897], [8.173, 4.308, 20.327], [2.585, 8.821, 17.927], [3.939, 0.849, 23.947], [1.662, 2.708, 19.653], [2.832, 4.437, 19.956], [1.536, 2.611, 21.94], [2.956, 8.159, 15.008], [1.499, 0.858, 23.893], [6.752, 7.852, 23.898], [0.235, 1.011, 20.025], [5.377, 4.352, 22.424], [0.129, 4.354, 22.421], [8.045, 6.101, 23.521], [0.262, 4.476, 20.313], [6.94, 2.65, 19.825], [5.562, 2.783, 18.335], [1.59, 6.184, 19.794], [2.984, 6.196, 18.085], [3.942, 4.351, 23.948], [5.377, 0.85, 22.425], [9.19, 0.854, 23.949], [8.401, 0.222, 14.457], [1.538, 9.602, 21.939], [8.118, 0.606, 19.578], [9.193, 4.353, 23.947], [5.176, 9.608, 18.619], [0.442, 7.784, 20.415], [9.508, 2.605, 22.131], [4.915, 7.871, 16.709], [0.041, 9.364, 18.657], [8.043, 9.6, 23.523], [9.513, 9.606, 22.134], [4.26, 2.6, 22.134], [6.78, 9.573, 19.824], [1.627, 5.652, 15.598], [6.787, 6.103, 21.938], [9.511, 6.103, 22.128], [5.696, 7.768, 20.338], [1.758, 7.469, 16.632], [7.954, 7.932, 19.28], [7.052, 6.032, 19.822], [8.042, 2.602, 23.524], [4.262, 9.6, 22.131], [6.788, 9.597, 21.94], [6.752, 4.355, 23.894], [1.501, 7.851, 23.891], [4.398, 1.084, 18.387], [1.538, 6.099, 21.935], [9.174, 7.685, 17.605], [8.631, 5.649, 18.314], [4.262, 6.1, 22.131], [0.126, 0.856, 22.424], [5.67, 0.963, 20.251], [2.96, 7.778, 20.205], [5.597, 6.03, 18.42], [1.739, 9.406, 19.803], [4.219, 4.407, 18.441], [9.193, 7.851, 23.944], [7.918, 6.914, 16.059], [0.129, 7.852, 22.419], [5.38, 7.85, 22.424], [2.793, 6.1, 23.52], [2.792, 2.602, 23.522], [3.942, 7.85, 23.948], [4.346, 7.72, 18.709], [2.793, 9.599, 23.522], [6.785, 2.601, 21.941], [6.749, 0.851, 23.894], [9.816, 10.31, 15.636], [6.517, 0.742, 16.975], [8.435, 2.87, 18.392], [5.466, 9.713, 14.824], [6.67, 4.489, 15.072], [4.638, 8.212, 15.143], [7.759, 6.122, 13.341], [0.393, 3.517, 18.208], [9.65, 0.351, 18.609], [5.644, 0.805, 15.621], [10.178, 1.139, 17.23], [8.621, 9.668, 17.33], [2.007, 3.001, 14.606], [0.874, 0.597, 14.667], [0.034, 8.376, 16.031], [3.15, 5.257, 13.385], [4.119, 1.072, 16.307], [2.8, 0.686, 19.647], [7.544, 1.395, 12.065], [6.994, 6.112, 14.849], [7.549, 1.068, 13.529], [9.414, 4.169, 18.876], [2.729, 4.547, 14.981], [3.054, 2.686, 18.201], [6.406, 3.416, 13.9], [0.46, 6.725, 18.05]]}, "structure_after_r2SCAN": {"cell_angstrom": [10.5, 10.5, 29.0], "elements": "O O O Si O Si Si Si O O O O O O Si O Si Si O O O O O O Si O Si O O Si Si Si O Si O O O Si Si O O O O O O O O Si O O O Si O Si O O O O O O Si O Si O Si O Si O Si O Si O O O O O O O Hf O O O O O O Hf Hf Hf O Hf O Hf O O Hf O O O O O O O O O O Hf O O Hf O O O O Hf O Hf Hf O O O O Hf O Hf O O Hf O O O Hf Hf O O Hf Hf Hf Hf O Hf Hf O O Hf O O O O V O O V V O O O O O O O O O V Be V V O Be O", "tags": "1010001111111110011110001100010101011111001110111010111000000010011100001121121121221222111112221212112112221122111122222121122111112122222122211111111111111111111111111", "positions_angstrom": [[5.347, 7.654, 11.219], [4.009, 0.845, 5.647], [0.084, 2.249, 12.7], [4.506, 9.771, 5.762], [3.148, 3.468, 6.114], [2.521, 4.906, 6.711], [3.524, 4.883, 9.632], [8.906, 2.988, 9.13], [4.764, 10.142, 12.031], [1.008, 4.476, 11.835], [8.989, 4.411, 11.995], [10.2, 9.287, 12.04], [2.73, 5.883, 10.617], [9.188, 7.091, 11.752], [3.234, 0.142, 11.683], [4.399, 2.02, 8.007], [7.486, 9.611, 5.953], [4.033, 2.029, 9.604], [2.608, 1.173, 12.782], [3.187, 0.761, 10.182], [7.353, 9.138, 11.897], [7.993, 0.663, 5.812], [10.472, 0.589, 6.197], [8.596, 8.468, 5.539], [5.844, 9.218, 11.245], [7.319, 6.046, 10.495], [9.773, 7.464, 6.095], [3.448, 8.718, 5.051], [9.188, 4.302, 8.224], [1.291, 1.665, 13.631], [3.411, 1.947, 6.71], [8.219, 5.809, 11.809], [0.634, 7.739, 5.206], [10.284, 3.464, 11.679], [2.069, 1.305, 7.368], [2.342, 9.318, 11.737], [1.321, 7.081, 12.444], [8.82, 8.645, 11.41], [2.018, 5.687, 12.047], [7.54, 3.172, 9.935], [2.666, 6.396, 6.003], [0.243, 10.16, 8.592], [8.856, 8.805, 9.793], [3.133, 3.35, 9.922], [3.584, 4.507, 16.025], [9.349, 5.873, 6.022], [5.882, 9.782, 9.722], [1.036, 8.423, 11.578], [0.832, 8.024, 10.012], [8.902, 1.745, 8.09], [5.335, 2.087, 10.506], [9.834, 4.478, 6.736], [5.062, 5.192, 9.962], [6.668, 2.654, 11.219], [10.124, 2.853, 10.198], [1.863, 9.152, 6.891], [10.144, 7.732, 7.672], [6.03, 9.548, 5.18], [9.42, 3.087, 5.931], [0.948, 4.583, 6.885], [9.185, 1.55, 6.49], [3.348, 5.159, 8.068], [5.846, 6.579, 10.087], [7.209, 9.273, 7.516], [2.166, 7.961, 5.777], [5.099, 6.92, 14.146], [10.257, 8.669, 8.981], [6.275, 3.783, 12.32], [1.078, 0.036, 7.252], [4.611, 9.432, 7.36], [5.838, 8.989, 8.314], [5.655, 7.423, 8.703], [5.017, 4.371, 19.983], [6.034, 1.945, 14.238], [0.857, 4.4, 23.596], [7.56, 4.341, 20.029], [2.011, 8.814, 17.632], [3.296, 0.891, 23.645], [1.037, 2.737, 19.356], [2.201, 4.453, 19.699], [0.892, 2.654, 21.639], [2.566, 8.14, 14.838], [0.856, 0.9, 23.592], [6.109, 7.895, 23.596], [-0.427, 1.079, 19.743], [4.734, 4.394, 22.122], [-0.515, 4.397, 22.12], [7.402, 6.143, 23.22], [-0.375, 4.506, 20.022], [6.354, 2.669, 19.528], [4.976, 2.802, 18.054], [0.995, 6.201, 19.508], [2.428, 6.212, 17.822], [3.299, 4.393, 23.646], [4.733, 0.892, 22.123], [8.546, 0.896, 23.648], [8.088, 0.243, 14.306], [0.894, 9.645, 21.638], [7.485, 0.678, 19.303], [8.549, 4.395, 23.646], [4.503, 9.663, 18.376], [-0.193, 7.801, 20.096], [8.865, 2.648, 21.83], [4.559, 7.926, 16.51], [-0.512, 9.44, 18.376], [7.4, 9.643, 23.221], [8.87, 9.648, 21.832], [3.617, 2.643, 21.832], [6.138, 9.643, 19.538], [1.219, 5.595, 15.329], [6.144, 6.146, 21.637], [8.868, 6.146, 21.827], [5.094, 7.819, 20.044], [1.237, 7.426, 16.343], [7.348, 8.026, 19.002], [6.465, 6.096, 19.541], [7.399, 2.645, 23.223], [3.618, 9.642, 21.83], [6.145, 9.64, 21.639], [6.108, 4.397, 23.593], [0.858, 7.894, 23.59], [3.774, 1.132, 18.105], [0.895, 6.142, 21.634], [8.686, 7.765, 17.431], [8.057, 5.746, 18.07], [3.619, 6.143, 21.83], [-0.517, 0.899, 22.122], [5.029, 1.014, 19.96], [2.351, 7.798, 19.928], [5.026, 6.06, 18.163], [1.149, 9.424, 19.512], [3.66, 4.431, 18.236], [8.55, 7.893, 23.642], [7.461, 7.026, 15.868], [-0.514, 7.894, 22.118], [4.737, 7.892, 22.123], [2.15, 6.142, 23.218], [2.148, 2.645, 23.221], [3.298, 7.892, 23.646], [3.756, 7.746, 18.433], [2.15, 9.642, 23.22], [6.142, 2.644, 21.64], [6.106, 0.894, 23.593], [9.508, 10.348, 15.446], [5.994, 0.711, 16.812], [7.832, 2.923, 18.083], [5.033, 9.756, 14.629], [6.319, 4.537, 14.946], [4.243, 8.23, 14.945], [7.475, 6.157, 13.224], [-0.21, 3.612, 17.914], [9.022, 0.431, 18.299], [5.204, 0.844, 15.414], [9.681, 1.253, 16.99], [8.125, 9.787, 17.078], [1.814, 2.946, 14.528], [0.664, 0.543, 14.582], [-0.461, 8.382, 15.799], [2.999, 5.209, 13.286], [3.648, 1.146, 16.015], [2.148, 0.734, 19.346], [7.442, 1.481, 11.986], [6.605, 6.164, 14.67], [7.262, 1.128, 13.42], [8.804, 4.229, 18.582], [2.427, 4.538, 14.827], [2.451, 2.737, 17.922], [6.135, 3.458, 13.782], [-0.076, 6.716, 17.762]]}, "run_times": ["melt and quench of 2 cells with the learned potential PET-MAD, 64 runs (169 atoms): 3,076 to 5,686 s each on 4 vCPUs (AMD EPYC, Intel Xeon).", "r²SCAN relaxation, 127 runs (169 atoms): 107 to 1,197 s each on 16 vCPUs (AMD EPYC, Intel Xeon).", "HSE06 single point, 4 runs (169 atoms): 589 to 665 s each on 16 vCPUs (AMD EPYC)."]}